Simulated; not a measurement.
{"fragment": "CH3NH", "formula": "CH4N", "face": "Ni₂Al₃(10-11)", "about": "Part of a network of reactions for the thermal atomic layer deposition of Ni2Al3 on itself. The slab was cut from the crystal at rev-vdW-DF2's lattice (a = 4.023, c = 4.895 Å), and is 8.5 Å thick, with its lowest 56% of atoms held and Al outermost. In rev-vdW-DF2 it had the lowest surface energy of 27 endings of 9 low-index faces that aren't polar, each in its smallest cell, at chemical potentials midway between those of the film's equilibria with its two neighbouring solids. In rev-vdW-DF2's tests of this slab with Cl, CO and an adatom, a finer k-mesh than the energies' moved an energy of adsorption by up to 0.01 eV (0.9%), a wider cell (where the site was the same) by 0.01 eV (0.9%), and more held layers by 0.04 eV (2.9%), where the percentages are of those energies' mean size.", "method": "Plane-wave PAW DFT. rev-vdW-DF2 made the structures and vibrations, from starts that learned potentials proposed, and r²SCAN+rVV10, optB88-vdW and RPBE are single points on those structures. optB88-vdW is close kin to rev-vdW-DF2, so their agreement shows little, and RPBE has no dispersion, so it binds large fragments too weakly. A star marks what is adsorbed. Each fragment is alone in its cell on a clean face, where a film that grows is crowded and rough. Energies are electronic, with no zero-point energy unless they say so. The slab is Al60Ni30, with its lowest 50 atoms held, in a cell of 1.21 nm² by 25 Å, with a dipole correction. Its k-mesh is 2×2 shifted for structures and 3×3 for energies, which are extrapolated from a Gaussian smearing of 0.2 eV. Each energy had a search for lower electronic states. rev-vdW-DF2's also tested for a magnet, and the other methods have spin only where it found one. Free molecules and solids were relaxed in rev-vdW-DF2 too, in cells and meshes of their own, and each method has one cutoff for them and the slab. Atoms count as bonded within 1.22 times the sum of their covalent radii plus 0.1 Å, and hollows of different stacking aren't told apart. Wavenumbers are with the slab held still, so by the reduced mass the stretch of a bond to one of its atoms is too low, by up to about half where that atom is much the lighter.", "search": "The learned potential PET-MAD relaxed 40 starts, which were made by docking it at random sites. It then tried 16 changes to the lowest. Another learned potential relaxed 96 more starts. DFT relaxed 4 of the proposed structures.", "known_errors": ["Against 9 binding energies of H, O and small molecules on Ru, Rh and Ir, derived from measurements, the mean absolute error was 0.33 eV (29% of the mean size) in rev-vdW-DF2, 0.49 (43%) in r²SCAN+rVV10, 0.33 (29%) in optB88-vdW and 0.29 (25%) in RPBE. In rev-vdW-DF2, all of them were too strong. RPBE's error is mostly that of NH₃ and two alkanes, which it binds too weakly or not at all. In rev-vdW-DF2, 7 differences between them of over 0.2 eV (0.61 on average) were 25% off, and 100% had the right sign. So rev-vdW-DF2 missed our pass mark (0.2 eV and 25%, with differences under 50% off and 85% right in sign). Trends between faces are barely tested. No measured case had a halogen, a precursor or a large ligand, or was on Mo or a compound.", "A random 75 early fragments were searched again, about three times as hard and from another seed. In rev-vdW-DF2 that found a state over 0.1 eV lower (3% of a mean formation energy) in 6 of them, by at most 0.8 eV. The larger ones among them had had about 50 to 65 starts on PET-MAD, where later ones have 112."], "formation_energy_eV": {"reaction": "CH4(g) + NH3(g) → CH3NH* + 1.5 H2(g)", "rev-vdW-DF2": -0.7, "r²SCAN+rVV10": -0.67, "optB88-vdW": -0.78, "RPBE": -0.09, "range": "0.69 eV, 123% of their mean size (0.11 eV without RPBE)", "signs": "agree"}, "in_rev-vdW-DF2": {"bonded": "N to 2 Al", "bonds_to_the_slab_Å": {"N5–Al(s)": [2.02, 2.03]}, "own_bonds_Å": {"C1–H2": 1.1, "C1–H3": 1.1, "C1–H4": 1.1, "C1–N5": 1.48, "N5–H6": 1.03}, "bader_charge_e": -0.88, "bader_charges_e": {"C1": 0.3, "H2": 0.01, "H3": 0.0, "H4": -0.01, "N5": -1.52, "H6": 0.33}, "work_function_eV": {"clean": 3.87, "with_it": 3.55}, "largest_move_of_a_slab_atom_Å": 0.39, "wavenumbers_cm-1": "113 128 184 273 339 407 811 1001 1018 1107 1301 1392 1435 1449 2912 2971 2983 3304", "poses_and_their_eV_above_it_on_the_structures_mesh": [["N to 2 Al", 0.0], ["N to 2 Al", 0.32]], "structure_Å": "C1 0.00 0.00 2.80; H2 0.33 -0.82 3.45; H3 -0.12 0.91 3.40; H4 -0.99 -0.27 2.39; N5 0.94 0.21 1.67; H6 1.86 0.47 2.06; Al(s) 1.17 -1.14 0.19; Al(s) 0.57 1.53 0.18"}, "run_times": ["a search for a fragment's poses with the learned potential PET-MAD (96 atoms): 249 s on 16 vCPUs (AMD EPYC).", "relaxations with a learned potential, and not DFT (96 atoms): 16 s on one shared H100.", "rev-vdW-DF2 relaxation of a slab, 5 runs (90 to 96 atoms): 31 to 137 s each on 16 vCPUs (AMD EPYC, Intel Xeon).", "rev-vdW-DF2 single point on a slab, with a search for lower electronic states, 3 runs (90 to 96 atoms): 43 to 650 s each on 16 vCPUs (Intel Xeon).", "r²SCAN+rVV10 single point on a slab, with a search for lower electronic states, 2 runs (90 to 96 atoms): 135 to 172 s each on 16 vCPUs (AMD EPYC).", "optB88-vdW single point on a slab, with a search for lower electronic states, 2 runs (90 to 96 atoms): 32 to 111 s each on 16 vCPUs (AMD EPYC, Intel Xeon).", "RPBE single point on a slab, with a search for lower electronic states, 2 runs (90 to 96 atoms): 42 to 68 s each on 16 vCPUs (AMD EPYC, Intel Xeon).", "rev-vdW-DF2 force constants of an adsorbate by finite differences in the DFT code (96 atoms): 1,792 s on 16 vCPUs (Intel Xeon)."]}